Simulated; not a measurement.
{"formula": "Ba3Bi6MgSe13", "space_group": "P2_1/m", "property": "electric field gradients and quadrupole couplings", "method": {"name": "r²SCAN+rVV10", "program": "dft", "known_error": "In our tests on 74 crystals, 83 quadrupole couplings of various elements lay typically 10% from the measured ones, and within 25% four times in five, though small ones can be far off."}, "notes": ["The gradients are for atoms at rest. Vzz is the tensor's principal value of largest size. A coupling is the size of eQVzz/h, for the isotope's tabulated quadrupole moment Q (Stone, IAEA, INDC(NDS)-0833, 2021, and for Bi arXiv:2503.19488). A site's number counts its element's sites in the structure's order. The gradients are calculated with harder PAW data than usual, which can change the gradients at elements other than Bi by about a tenth.", "Spin–orbit coupling is left out, which can move the gradients at and beside Bi. In our tests it moved some heavy elements' by next to nothing, and Bi's in Bi₂Se₃ by over half.", "The remaining notes are on the crystal's structure and ground state.", "The ground state's band edges weren't searched for again with spin–orbit coupling, so its gap with that may be too wide. The ground state's two gaps alone don't show whether spin–orbit coupling has inverted the bands.", "Without spin–orbit coupling, the gap in r²SCAN+rVV10 of a compound of Pb, Bi or Po can be far wider than the real one, as it is in PbTe and Bi₂Te₃.", "With spin–orbit coupling a gap in r²SCAN+rVV10 is usually too narrow, unless the bands are inverted, so it needn't be nearer the real one than the gap without."], "structure": {"cell": {"a": 17.207, "b": 4.238, "c": 18.383, "beta": 90.5}, "sites": [["Ba", "2e", 0.0178, 0.25, 0.3429], ["Ba", "2e", 0.2428, 0.25, 0.1759], ["Ba", "2e", 0.745, 0.25, 0.2666], ["Bi", "2e", 0.175, 0.25, 0.5239], ["Bi", "2e", 0.4017, 0.25, 0.9711], ["Bi", "2e", 0.4214, 0.25, 0.5793], ["Bi", "2e", 0.6678, 0.25, 0.6214], ["Bi", "2e", 0.8099, 0.25, 0.0438], ["Bi", "2e", 0.9897, 0.25, 0.8825], ["Mg", "2e", 0.4867, 0.25, 0.2512], ["Se", "2e", 0.1073, 0.25, 0.0354], ["Se", "2e", 0.1287, 0.25, 0.6653], ["Se", "2e", 0.2263, 0.25, 0.3581], ["Se", "2e", 0.2685, 0.25, 0.874], ["Se", "2e", 0.407, 0.25, 0.7266], ["Se", "2e", 0.4612, 0.25, 0.4041], ["Se", "2e", 0.5134, 0.25, 0.1005], ["Se", "2e", 0.619, 0.25, 0.7623], ["Se", "2e", 0.6849, 0.25, 0.9463], ["Se", "2e", 0.6943, 0.25, 0.4435], ["Se", "2e", 0.891, 0.25, 0.7677], ["Se", "2e", 0.921, 0.25, 0.1757], ["Se", "2e", 0.9255, 0.25, 0.5149]], "relaxed_in": "r²SCAN+rVV10", "starting_structure": "a guess, made by putting other elements into another crystal's structure, and relaxing or resizing it with learned potentials"}, "values": {"sites": {"Ba1": {"Vzz_1e21_V_per_m2": -4.66, "asymmetry": 0.09, "isotope": "137Ba", "quadrupole_coupling_size_MHz": 26.6, "highest_NQR_line_MHz": 13.3}, "Ba2": {"Vzz_1e21_V_per_m2": -3.11, "asymmetry": 0.6, "isotope": "137Ba", "quadrupole_coupling_size_MHz": 17.7, "highest_NQR_line_MHz": 9.37}, "Ba3": {"Vzz_1e21_V_per_m2": -3.06, "asymmetry": 0.24, "isotope": "137Ba", "quadrupole_coupling_size_MHz": 17.4, "highest_NQR_line_MHz": 8.81}, "Bi1": {"Vzz_1e21_V_per_m2": -16.5, "asymmetry": 0.15, "Vzz_axis": "at 17° to its shortest bond (to Se)", "isotope": "209Bi", "quadrupole_coupling_size_MHz": 169, "highest_NQR_line_MHz": 28.0}, "Bi2": {"Vzz_1e21_V_per_m2": 3.98, "asymmetry": 0.45, "Vzz_axis": "at 28° to its shortest bond (to Se)", "isotope": "209Bi", "quadrupole_coupling_size_MHz": 40.6, "highest_NQR_line_MHz": 6.66}, "Bi3": {"Vzz_1e21_V_per_m2": -27.2, "asymmetry": 0.01, "Vzz_axis": "towards a neighbouring Se", "isotope": "209Bi", "quadrupole_coupling_size_MHz": 277, "highest_NQR_line_MHz": 46.2}, "Bi4": {"Vzz_1e21_V_per_m2": -20.2, "asymmetry": 0.12, "Vzz_axis": "at 13° to its shortest bond (to Se)", "isotope": "209Bi", "quadrupole_coupling_size_MHz": 206, "highest_NQR_line_MHz": 34.3}, "Bi5": {"Vzz_1e21_V_per_m2": -18.1, "asymmetry": 0.05, "Vzz_axis": "towards a neighbouring Se", "isotope": "209Bi", "quadrupole_coupling_size_MHz": 185, "highest_NQR_line_MHz": 30.9}, "Bi6": {"Vzz_1e21_V_per_m2": -26.5, "asymmetry": 0.1, "Vzz_axis": "towards a neighbouring Se", "isotope": "209Bi", "quadrupole_coupling_size_MHz": 271, "highest_NQR_line_MHz": 45.1}, "Mg": {"Vzz_1e21_V_per_m2": -0.43, "asymmetry": 0.74, "isotope": "25Mg", "quadrupole_coupling_size_MHz": 2.06, "highest_NQR_line_MHz": 0.57}, "Se1": {"Vzz_1e21_V_per_m2": -17.8, "asymmetry": 0.01}, "Se2": {"Vzz_1e21_V_per_m2": 22.1, "asymmetry": 0.31}, "Se3": {"Vzz_1e21_V_per_m2": -18.3, "asymmetry": 0.56}, "Se4": {"Vzz_1e21_V_per_m2": -3.09, "asymmetry": 0.22}, "Se5": {"Vzz_1e21_V_per_m2": 21.3, "asymmetry": 0.28}, "Se6": {"Vzz_1e21_V_per_m2": -13.7, "asymmetry": 0.0}, "Se7": {"Vzz_1e21_V_per_m2": -6.0, "asymmetry": 0.07}, "Se8": {"Vzz_1e21_V_per_m2": 20.6, "asymmetry": 0.34}, "Se9": {"Vzz_1e21_V_per_m2": 7.95, "asymmetry": 0.2}, "Se10": {"Vzz_1e21_V_per_m2": -17.4, "asymmetry": 0.01}, "Se11": {"Vzz_1e21_V_per_m2": 26.2, "asymmetry": 0.28}, "Se12": {"Vzz_1e21_V_per_m2": -12.6, "asymmetry": 0.75}, "Se13": {"Vzz_1e21_V_per_m2": -24.4, "asymmetry": 0.35}}}, "ground_state": {"method": "r²SCAN+rVV10", "program": "dft", "energy_above_hull_meV_per_atom": 0, "magnetic_order": "none"}, "notes_on_the_results": {"notes": ["By Löwdin's projections, Bi3's p orbital along the axis of Vzz holds 0.82 electrons, and the two across it 0.76 each on average; Bi4's p orbital along the axis of Vzz holds 0.82 electrons, and the two across it 0.77 each on average; Bi6's p orbital along the axis of Vzz holds 0.82 electrons, and the two across it 0.76 each on average. These counts move charge from anions to cations, so they compare only between sites with like neighbours, and to about 0.03 electron. In our tests an imbalance of under 0.2 electron followed the gradient poorly."]}, "run_times": {"this_property": ["r²SCAN+rVV10 single point with electric field gradients (46 atoms, 32 k-points, 800 eV cutoff): 8.8 min on 16 vCPUs (Intel Xeon).", "r²SCAN+rVV10 single point (46 atoms, 32 k-points): 3.7 min on 16 vCPUs (Intel Xeon).", "Together these used 3.3 vCPU-hours."]}}